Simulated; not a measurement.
{"formula": "ZnAl", "space_group": "R-3m", "property": "electric field gradients and quadrupole couplings", "method": {"name": "r²SCAN", "program": "dft", "known_error": "In our tests on 74 crystals, 83 quadrupole couplings of various elements lay typically 10% from the measured ones, and within 25% four times in five, though small ones can be far off."}, "notes": ["The gradients are for atoms at rest. Vzz is the tensor's principal value of largest size. A coupling is the size of eQVzz/h, for the isotope's tabulated quadrupole moment Q (Stone, IAEA, INDC(NDS)-0833, 2021)."], "caution": "Some of these results are doubtful; see the notes after them.", "structure": {"cell": {"a": 2.806, "c": 26.819}, "sites": [["Zn", "6c", 0, 0, 0.1263], ["Al", "6c", 0, 0, 0.3762]], "relaxed_in": "r²SCAN", "starting_structure": "a calculated one from the Alexandria database"}, "values": {"sites": {"Zn": {"Vzz_1e21_V_per_m2": -1.37, "asymmetry": 0.0, "isotope": "67Zn", "quadrupole_coupling_size_MHz": 4.03, "highest_NQR_line_MHz": 1.21}, "Al": {"Vzz_1e21_V_per_m2": 0.25, "asymmetry": 0.0, "Vzz_axis": "along c", "isotope": "27Al", "quadrupole_coupling_size_MHz": 0.883, "highest_NQR_line_MHz": 0.265}}}, "ground_state": {"method": "r²SCAN", "program": "dft", "energy_above_hull_meV_per_atom": 24, "magnetic_order": "none"}, "notes_on_the_results": {"notes": ["By Löwdin's projections, Al's p orbital along the axis of Vzz holds 0.90 electrons, and the two across it 0.74 each on average. These counts move charge from anions to cations, so they compare only between sites with like neighbours, and to about 0.03 electron. In our tests an imbalance of under 0.2 electron followed the gradient poorly.", "At Zn, a coarser mesh of k-points may change the gradient by up to a quarter, or by 0.04 × 10²¹ V/m² where it is small.", "The remaining notes are on the crystal's structure and ground state.", "Learned potentials relaxed some other structures of this formula and put them higher, and DFT didn't calculate them, so one may still be lower."]}, "run_times": {"this_property": ["r²SCAN single point with electric field gradients (4 atoms, 16,000 k-points): 12 s on 16 vCPUs (AMD EPYC).", "r²SCAN single point with electric field gradients (4 atoms, 6,912 k-points): 24 s on 4 vCPUs (AMD EPYC).", "r²SCAN single point (4 atoms, 3,456 k-points): 13 s on 4 vCPUs (AMD EPYC).", "Together these used 5.7 vCPU-minutes."]}}